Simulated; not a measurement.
{"formula": "SiOF2", "space_group": "Pnna", "property": "Seebeck coefficient against doping and temperature", "of": {"carriers": "holes"}, "method": {"name": "Boltzmann equation at a constant relaxation time, on r²SCAN's bands with spin–orbit coupling and without rVV10", "program": "The DFT code and BoltzTraP2 26.3.1", "known_error": "In our only tests with gaps over 1 eV in r²SCAN, on three oxides and TiCoSb, whose gaps reach 2.2 eV, it fell short of all 14 measured coefficients, typically by a third. Our checks add no k-points between the lines that a note describes, so a value can occasionally be off by several times what they show, above all where many bands cross near an edge, as in a supercell."}, "notes": ["Each mass is that of one parabolic band with as many holes and the same conductivity or Seebeck coefficient.", "While one sign of carrier conducts, the coefficient depends on how the relaxation time changes with energy, and not on its length. The second set of values has scattering in proportion to the density of states, which in doped crystals missed measurements by more, nearly always falling short, and sometimes had the wrong sign.", "Doping only moves the Fermi level in the static crystal's bands, which is crude at 10²¹ per cm³. Phonon drag and polarons are left out, and whether the crystal can be so doped or so heated isn't calculated.", "The remaining notes are on the crystal's structure and ground state.", "The gap of a halide in r²SCAN+rVV10 is typically 25 to 35% too narrow, by our tests."], "caution": "Some of these results are doubtful; see the notes after them.", "values": {"net_doping_per_cm3": [1e+18, 1e+19, 1e+20, 1e+21], "seebeck_coefficient_microvolt_per_K": {"300 K": [777, 578, 381, 190], "600 K": [850, 651, 453, 256], "900 K": [876, 678, 480, 281]}, "seebeck_coefficient_with_scattering_by_density_of_states_microvolt_per_K": {"300 K": [747, 549, 353, 178], "600 K": [884, 686, 488, 299], "900 K": [919, 720, 522, 324]}, "seebeck_coefficient_by_axis_microvolt_per_K": {"a": {"300 K": [725, 527, 328, 124], "600 K": [764, 566, 367, 164], "900 K": [802, 603, 405, 206]}, "b": {"300 K": [795, 597, 399, 208], "600 K": [863, 664, 466, 268], "900 K": [884, 686, 487, 287]}, "c": {"300 K": [685, 487, 288, 87], "600 K": [738, 539, 340, 136], "900 K": [764, 566, 367, 163]}}, "conductivity_over_relaxation_time_1e18_per_ohm_m_s": {"300 K": [0.0027, 0.027, 0.27, 2.5], "600 K": [0.0023, 0.023, 0.23, 2.2], "900 K": [0.0022, 0.022, 0.22, 2.2]}, "conductivity_over_relaxation_time_by_axis_1e18_per_ohm_m_s": {"a": {"300 K": [0.0016, 0.016, 0.16, 1.3], "600 K": [0.00078, 0.0078, 0.076, 0.65], "900 K": [0.00051, 0.0051, 0.05, 0.44]}, "b": {"300 K": [0.0061, 0.061, 0.61, 6.0], "600 K": [0.0059, 0.059, 0.59, 5.9], "900 K": [0.006, 0.06, 0.6, 6.0]}, "c": {"300 K": [0.0003, 0.003, 0.029, 0.19], "600 K": [0.00011, 0.0011, 0.011, 0.086], "900 K": [6.3e-05, 0.00063, 0.0062, 0.052]}}, "fermi_level_below_the_valence_band_top_eV": {"300 K": [-0.17, -0.11, -0.05, 0.01], "600 K": [-0.4, -0.28, -0.16, -0.03], "900 K": [-0.64, -0.46, -0.28, -0.09]}, "conductivity_mass_in_electron_masses": {"300 K": [11, 11, 11, 11], "600 K": [12, 12, 12, 13], "900 K": [13, 13, 13, 13]}, "seebeck_mass_in_electron_masses": {"300 K": [9.0, 9.0, 9.0, 8.8], "600 K": [7.9, 7.9, 7.9, 7.7], "900 K": [6.5, 6.5, 6.5, 6.3]}, "highest_power_factor_over_relaxation_time_1e10_W_per_m_K2_s": {"300 K": 9.0, "600 K": 15, "900 K": 17}, "doping_at_that_power_factor_per_cm3": {"300 K": 1e+21, "600 K": 1e+21, "900 K": 1e+21}, "seebeck_coefficient_at_that_power_factor_microvolt_per_K": {"300 K": 190, "600 K": 256, "900 K": 281}, "gap_of_these_bands_eV": 7.27}, "structure": {"cell": {"a": 4.6, "b": 4.613, "c": 12.118}, "sites": [["Si", "4c", 0.25, 0, 0.1745], ["O", "4d", 0.1063, 0.25, 0.25], ["F", "8e", 0.0107, 0.6431, 0.3994]], "relaxed_in": "r²SCAN+rVV10", "starting_structure": "a calculated one from the Alexandria database"}, "ground_state": {"method": "r²SCAN+rVV10", "program": "dft", "energy_above_hull_meV_per_atom": 63, "magnetic_order": "none"}, "notes_on_the_results": {"notes": ["The holes are so heavy that they may hop rather than move in bands, which the calculation assumes.", "The bands have a gap of 7.27 eV, against a gap of 7.27 eV without spin–orbit coupling.", "The sums count the calculated bands' states within 1.2 eV of the band edges, with BoltzTraP2's limit on the Fermi function's argument (fd._FD_XMAX) set to 60. For the second set, our script finds the mean squared velocity at each energy in bins of 0.005 meV, on up to eight randomly shifted k-meshes.", "BoltzTraP2 interpolated the bands from 266 k-points that symmetry leaves distinct, and misses further points near the edges by about 1 meV. The crystal's lattice planes lie up to 12.1 Å apart, so each k-point near a band edge was put on a line of 12 across the zone, at right angles to those planes. As a check, the sums were repeated with lines of half as many, and with a Fourier series that is smoother from one line to the next, each time with other random shifts. That changes the given tables of Seebeck coefficients and conductivities by 2% or less, with a coefficient's size taken as at least 86 μV/K and at most 500.", "The values without an axis are for grains of all orientations side by side. It can conduct under 5% as well along c as it does at best, so the coefficient there is of little use.", "The highest power factor is sought among the dopings of 10¹⁷ to 10²¹ per cm³ that give the coefficient the carriers' own sign, and leave the Fermi level within 0.5 eV of the gap. At 300, 600 and 900 K it is still rising at one of those limits.", "The remaining notes are on the crystal's structure and ground state.", "The crystal lies 63 meV per atom above another structure of this formula, one from our own calculations in space group P2_12_12_1."]}, "run_times": {"this_property": ["r²SCAN single point, 2 runs (16 atoms): 7 s (32 k-points) and 14 s (168 k-points) on 4 vCPUs (AMD EPYC).", "r²SCAN single point with band energies (16 atoms, 32 k-points, bands at 69 k-points): 9 s on 16 vCPUs (AMD EPYC).", "r²SCAN single point with band energies (16 atoms, 32 k-points, bands at 4 k-points): 9 s on 4 vCPUs (AMD EPYC).", "r²SCAN+SOC single point with band energies, 3 runs (16 atoms, 32 k-points): from 14 s (bands at 40 k-points) to 17 s (bands at 46 k-points) on 16 vCPUs (Intel Xeon), summing to 47 s.", "r²SCAN+SOC single point with band energies (16 atoms, 32 k-points, bands at 185 k-points): 49 s on 16 vCPUs (Intel Xeon).", "BoltzTraP2, band interpolation and Boltzmann transport, 3 runs (16 atoms, 10 bands): from 26 s (266 irreducible k-points) to 33 s (188 irreducible k-points) on 4 vCPUs (AMD EPYC), summing to 91 s.", "Together these used 36 vCPU-minutes."]}}